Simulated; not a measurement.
{"formula": "TaW", "space_group": "P2_1/m", "property": "electron–phonon coupling and superconductivity", "method": {"name": "Harmonic phonons and their coupling to the electrons by linear response in r²SCAN, without spin–orbit coupling, and then the isotropic Eliashberg equations, with an assumed μ* of 0.13, the conventional value (arXiv:cond-mat/9604124), which we take at the phonons' root mean square energy", "program": "dft", "known_error": "In our tests on 39 superconductors it gave 0.3 to 5.5 times the measured transition temperature, and typically 1.3 times, on 20 its λ was typically 1.5 times the value inferred from experiment, and a few metals that hardly superconduct, or don't, got transitions of up to 12 K."}, "notes": ["The mesh of phonons stands for a supercell 11 Å wide. The electrons' smearing of 0.4 eV, with which the phonons were calculated, can hide a weak charge-density wave. For the sums over the Fermi surface, the phonons and their coupling were interpolated onto a much denser mesh.", "With an eighth of the points on the mesh for the Fermi surface, λ comes out within 1%, and the transition within 0.1 K. The full mesh's density of states is within 3% of the converged one. The phonons' own mesh wasn't refined. At q = (0, 0, 0.5), q = (0, 0.5, 0.5), q = (0.5, 0, 0) and q = (0.5, 0.5, 0) in the reciprocal axes of the cell that is given, where a distortion would double the primitive cell, the phonons are merely interpolated, so an instability there could be missed.", "Spin–orbit coupling is left out, which may matter with Ta and W.", "Our own script gets the gap at 0 K, which is Δ and not 2Δ, from the isotropic transition by Mitrović's fit, the coherence length from that gap, and the penetration depth from λ and the plasma energy, as means over directions for a crystal without defects."], "caution": "Some of these results are doubtful; see the notes after them.", "structure": {"cell": {"a": 2.82, "b": 4.554, "c": 5.325, "beta": 100.76}, "sites": [["Ta", "2e", 0.1326, 0.25, 0.373], ["W", "2e", 0.6193, 0.25, 0.8777]], "relaxed_in": "r²SCAN", "starting_structure": "a calculated one from the Alexandria database"}, "values": {"electron_phonon_coupling_lambda": 0.43, "lambda_by_the_element_that_moves": {"Ta": 0.22, "W": 0.22}, "three_lowest_branches_share_of_lambda_percent": 39, "most_strongly_coupled_share_of_the_zone_that_gives_half_of_lambda_percent": 39, "superconducting_temperature_K": 0.45, "superconducting_temperature_at_other_mu_star_K": {"0.10": 0.96, "0.16": 0.17}, "superconducting_temperature_anisotropic_K": 0.53, "superconducting_temperature_by_mcmillans_formula_K": 0.54, "superconducting_temperature_by_allen_and_dynes_formula_K": 0.55, "superconducting_gap_meV": 0.069, "london_penetration_depth_nm": 32, "coherence_length_nm": 1400, "sommerfeld_coefficient_with_phonon_enhancement_mJ_per_K2_per_mol_of_formula_units": 5.1, "states_of_both_spins_at_fermi_level_per_eV_per_atom": 0.76, "plasma_energy_eV": 7.4, "root_mean_square_fermi_speed_1e6_m_per_s": 0.68, "coupling_weighted_logarithmic_mean_phonon_energy_meV": 15, "coupling_weighted_root_mean_square_phonon_energy_meV": 18, "lambda_times_mean_square_phonon_energy_meV2": 130, "phonon_energy_below_which_half_of_lambda_lies_meV": 18, "highest_phonon_energy_meV": 26}, "ground_state": {"method": "r²SCAN", "program": "dft", "energy_above_hull_meV_per_atom": 40, "magnetic_order": "none"}, "notes_on_the_results": {"notes": ["The anisotropic transition temperature is from equations that let the gap vary over the Fermi surface, and follow the density of states away from the Fermi level. At a quarter of that temperature, the middle 90% of the states at the Fermi level have gaps of 0.050 to 0.095 meV, a spread of 58% of their mean. With a transition under 1 K, that spread is unsure, and isn't among the values.", "The remaining notes are on the crystal's structure and ground state.", "The crystal lies 40 meV per atom above another structure of this formula, one from OQMD in space group Imma."]}, "run_times": {"this_property": ["r²SCAN single point (4 atoms, 128 k-points): 5 s on 4 vCPUs (Intel Xeon).", "r²SCAN relaxation (4 atoms, 520 k-points, 6 steps): 21 s on 4 vCPUs (Intel Xeon).", "r²SCAN relaxation (4 atoms, 3,240 k-points, 8 steps): 30 s on 16 vCPUs (Intel Xeon).", "r²SCAN DFPT electron–phonon coupling with its ground state, Boltzmann resistivity and Eliashberg equations (4 atoms, 432 k-points, 16-point q-mesh, 8,192-point fine k- and q-mesh): 28 min on 60 vCPUs (Intel Xeon).", "Together these used 28 vCPU-hours."]}}